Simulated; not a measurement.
{"formula": "BaCu2Ge3O9·H2O", "space_group": "Cmcm", "property": "orbital make-up of the electronic states", "method": {"name": "r²SCAN+U (U = 3 eV on Cu), with Löwdin's projections of the states", "program": "our DFT code", "known_error": "In our tests on eleven compounds of Cr to Ni, VASP's U, which acts on other orbitals than our DFT code's, gave the d states 1 to 9 points more of the valence edge, in one made the lowest empty state another band's, and moved the d states' centre up by up to 0.4 eV and the anion's p down by up to 0.6 in the five where those were compared, while another choice of orbitals often changes a share by 10 to 60% of itself."}, "notes": ["Our DFT code projects the states on free atoms' orbitals, made orthogonal by Löwdin's method, and our own script averages over energy, so counts and shares are approximate.", "A shell's centre is the mean energy of the middle 80% of its filled states, over all its element's atoms, and its marks are the means around their 10% and 90% points. Its count includes its share of the bonds, so a formally empty shell has one too.", "What a shell has below the lowest energy that is counted, as in the 2s bands of N, O and F, is left out, so its count can be short.", "Energies are from the valence-band top, and states are counted down to −12 eV, or −17 for Ba 5p and Ge 4s. A shell may have gaps between its marks, so its centre is a mean and needn't be a level. Weight in a distant band can pull a mark far out, and the centre too.", "The U lowers the filled states of the shell that it acts on and raises the empty ones, so these figures depend on its size.", "The shares of the highest filled and the lowest empty state are means over any states that are degenerate with them. Those within 0.3 eV can differ, since a flatter band nearby can outweigh that state.", "The rest of the states lies in shells that aren't named, such as most elements' outer s, or in no orbital, as between the atoms. Most metals' empty p shells aren't projected on, so their neighbours' counts and shares take in part of that weight.", "The empty d shell of Ba is projected on for the shares, and not for the counts.", "The d shell of Ba is wide enough to take in part of the neighbours' states, so its weight in the filled states can be too high.", "These states are calculated without spin–orbit coupling, which would split Ba 5p.", "The remaining notes are on the crystal's structure and ground state.", "In our tests on ten oxides and oxychlorides of divalent Cu, the gap in r²SCAN with a U missed measured ones by 0.4 eV on average, and was from 1.0 too narrow to 0.4 too wide.", "r²SCAN+U can choose the wrong magnetic order, or give one to a crystal that really has none."], "caution": "The crystal's structure or ground state is in some doubt; see the notes after the results.", "values": {"filled_shells": {"Ba 5p": {"electrons_per_atom": 5.9, "centre_eV": -11.48, "lower_mark_eV": -11.5, "upper_mark_eV": -10.8}, "Cu 3d": {"electrons_per_atom": 9.2, "centre_eV": -3.46, "lower_mark_eV": -5.8, "upper_mark_eV": -1.4}, "Ge 4s": {"electrons_per_atom": 0.6, "centre_eV": -8.42, "lower_mark_eV": -9.8, "upper_mark_eV": -5.3}, "Ge 4p": {"electrons_per_atom": 1.0, "centre_eV": -5.39, "lower_mark_eV": -7.5, "upper_mark_eV": -3.0}, "O 2p": {"electrons_per_atom": 5.1, "centre_eV": -3.63, "lower_mark_eV": -7.3, "upper_mark_eV": -1.5}, "H 1s": {"electrons_per_atom": 0.4, "centre_eV": -8.06, "lower_mark_eV": -8.8, "upper_mark_eV": -4.5}}, "shares_within_0.3_eV_of_the_valence_band_top_percent": {"O 2p": 76, "Cu 3d": 21, "Ge 4p": 1, "the rest": 2}, "shares_within_0.3_eV_of_the_conduction_band_bottom_percent": {"Cu 3d": 66, "O 2p": 24, "Ge 4p": 2, "Ge 4s": 1, "the rest": 7}, "shares_of_the_highest_filled_state_percent": {"O 2p": 77, "Cu 3d": 20, "the rest": 2}, "shares_of_the_lowest_empty_state_percent": {"Cu 3d": 66, "O 2p": 21, "Ge 4p": 2, "Ge 4s": 1, "Ba 5d": 1, "the rest": 8}, "other_spins_edge_below_the_valence_band_top_eV": 0.65, "other_spins_edge_above_the_conduction_band_bottom_eV": 0.59, "top_and_bottom_have_opposite_spins": true}, "structure": {"cell": {"a": 5.599, "b": 10.968, "c": 13.639}, "sites": [["Ba", "4c", 0, 0.1688, 0.25], ["Cu", "8d", 0.25, 0.25, 0], ["Ge", "4a", 0, 0, 0], ["Ge", "8f", 0, 0.4723, 0.1228], ["O", "4c", 0, 0.4489, 0.25], ["O", "4c", 0, 0.7594, 0.25], ["O", "8f", 0, 0.1521, 0.5569], ["O", "8f", 0, 0.3194, 0.0851], ["O", "16h", 0.2421, 0.0547, 0.0928], ["H", "8f", 0, 0.1896, 0.6905]], "relaxed_in": "r²SCAN+U (U = 3 eV on Cu)", "starting_structure": "a calculated one from the Materials Project"}, "ground_state": {"method": "r²SCAN+U", "program": "our DFT code", "energy_above_hull_meV_per_atom": 0, "magnetic_order": "ferromagnetic", "kind_of_order_is_decided_in_this_method": false}, "notes_on_the_results": {"notes": ["The highest energy at which Ba 5p holds most of the states is −11.36 eV, and the next band begins 1.15 eV above that.", "The remaining notes are on the crystal's structure and ground state.", "The magnetic order is undecided, since the lowest states are too close to rank with confidence.", "The electrons with a U may settle in several states, and this is the lowest that a search found in this cell."]}, "run_times": {"this_property": ["Our DFT code, r²SCAN+U single point with density of states, 2 runs (36 atoms, 75 k-points, 484-point k-mesh for the density of states, spin-polarised): 2.4 to 3.0 min each on 16 vCPUs (AMD EPYC).", "Of these, the runs added for the analysis of the shells (methods run: r²SCAN+U) used 38 vCPU-minutes.", "Of these, the runs added for the analysis of the band edges (methods run: r²SCAN+U) used 49 vCPU-minutes.", "A calculation may also rest on runs that weren't added for it."]}}